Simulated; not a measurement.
{"property": "how strain changes a hop's barrier", "host": "zinc-blende ZnTe", "formula": "ZnTe", "defect": "Se on a site of Te paired with a vacancy of Te", "symbol": "Se_Te–v_Te", "method": "Plane-wave PAW DFT, in a supercell of 256 sites with one k-point away from Γ, Gaussian smearing of 0.01 eV and no symmetry, at 0 K and without vibrations, dispersion or spin–orbit coupling. The starts are the lowest form and the highest saddle of the lowest path for long-range travel that a search with elastic bands had found in r²SCAN, without strain and with an older build. That path keeps the vacancy within 6.0 Å of the guest. r²SCAN relaxed the atoms to 0.005 eV/Å without strain, and to 0.01 at each strain of the series. The saddle, to twice those forces, came from a minimum-mode search that tested its curvature and order once but not its ends, and was mostly followed by relaxations across that mode and our own Newton steps along it. HSE06 and PBEsol each moved the atoms again, without strain. Each method has its own lattice and elastic constants, and its cutoff's middle is 450 eV in r²SCAN, 390 eV in HSE06 and 390 eV in PBEsol. Each relaxed cell was searched for lower electronic states. A strained one starts from the unstrained structure and magnetic order, so another form may come lower under strain. Dipoles come from the stress less the perfect supercell's, averaged over the defect's own symmetry. Charged formation energies have Kumagai and Oba's correction, with r²SCAN's static permittivity and its slope in the strain. Their dipoles take the band edge's own slope, in place of the program's estimated offset. A barrier is a plain difference of energies.", "known_error": "This kind missed its check against measurements. The main methods missed five measured migration volumes, all small, by 93% of their mean size on average. Only one was in a host with a gap, germanium, where r²SCAN has the right sign but over twice the size. No saddle's anisotropy was checked. A migration volume can depend on the supercell's size, mostly in oxides and Ge. In r²SCAN a larger supercell changed 13 of 77 migration volumes by over 10% and 0.5 Å³, with a median of 19% among those. Ten of them were among the 32 in oxides, and two among the five in Ge.", "definitions": "Strain and stress are positive in tension. The conventional cell's a lies along x and its b in the plane of x and y, and tensors are listed as xx, yy, zz, yz, xz and xy. The elastic dipole is minus the formation energy's slope in the strain, with the atoms' chemical potentials fixed. The relaxation volume is that energy's slope in the pressure, where 1 Å³ is 6.24 meV/GPa. It's the crystal's change of volume at a fixed number of sites. An atom's listed neighbours are only its nearest, and may leave out bonds that are over about a tenth longer. So these volumes and the series leave out the new site that a vacancy's atom may take elsewhere, which its formation volume and enthalpy would include. A charged defect's values depend on where its electrons go, and have the Fermi level tied to the valence band's top unless they name the conduction band. Where a strain splits either edge, dipoles and slopes take its mean. The barrier is the saddle's energy over the lowest form's, which needn't lie beside it, and leaves out the defect's formation. The migration dipole is the saddle's less the mean over the lowest form's orientations, and a positive migration volume means that pressure raises the barrier. Under biaxial strain the crystal is a film on the named plane with a free face, and under uniaxial stress a bar along the named direction with free sides, both by linear elasticity. Slopes are for the printed orientation under each equivalent plane or direction. The series takes at each sign the one that lowers the energy most, as if the defect could turn, and does so for the form and the saddle separately, so it gives the easiest copy of this hop, which needn't be enough for long-range travel. The barrier's slopes hold only while a strain splits the lowest form's orientations by less than kT.", "notes": ["This charge needn't be the stable one at a given Fermi level."], "host_crystal": {"space_group": "F-43m", "a_b_c_Å": {"r²SCAN": [6.114, 6.114, 6.114], "HSE06": [6.146, 6.146, 6.146], "PBEsol": [6.066, 6.066, 6.066]}, "volume_per_atom_Å3": {"r²SCAN": 28.57, "HSE06": 29.02, "PBEsol": 27.9}, "bulk_modulus_GPa": {"r²SCAN": 50, "HSE06": 48, "PBEsol": 50}, "elastic_constants_in_r²SCAN_GPa": {"C11": 72, "C12": 39, "C44": 34}, "band_gap_eV": {"r²SCAN": 1.8, "HSE06": 2.16, "PBEsol": 1.24}, "gap_under_pressure_meV_per_GPa": {"r²SCAN": 101.0, "HSE06": 109.3, "PBEsol": 94.1}}, "lowest_form": {"charge": 2, "net_spin_μB": 0, "structure_in_r²SCAN": {"point_group_within_0.04_Å": "m", "in_words": "One Se has 4 Zn at 2.40 to 2.54 Å, and lies on a site of Te, which in the perfect crystal has 4 neighbours at a mean 2.65 Å. A site of Te, which in the perfect crystal has 4 neighbours at a mean 2.65 Å, is empty, with 4 Zn at 3.29 to 3.36 Å from its middle. The host's other largest moves are Zn by 0.73 Å, Zn by 0.65 Å, Zn by 0.64 Å and Zn by 0.64 Å.", "nearest_atoms_Å": ["Se -1.56 -1.56 -0.01", "Zn -0.45 -0.45 1.81", "Zn -0.05 -3.02 -1.42", "Zn -3.02 -0.05 -1.42", "Zn -3.02 -3.02 1.48", "Zn -0.34 3.46 -1.89", "Zn 3.46 -0.34 -1.89", "Zn 3.47 3.47 1.91"]}, "Bader_charges_and_volumes_in_r²SCAN": "Se -0.82 e and 33.9 Å³; the perfect host's Te -0.61 e and 40.1 Å³; the perfect host's Zn +0.61 e and 17.0 Å³", "elastic_dipole_eV": {"r²SCAN": [5.8, 5.8, 4.9, -0.1, -0.1, 0.6], "HSE06": [5.8, 5.8, 5.0, -0.1, -0.1, 0.6], "PBEsol": [6.2, 6.2, 5.4, -0.1, -0.1, 0.6]}, "relaxation_volume_Å3": {"r²SCAN": 17.8, "HSE06": 18.8, "PBEsol": 18.9}, "relaxation_volume_with_the_Fermi_level_at_the_conduction_band_Å3": {"r²SCAN": 50.2, "HSE06": 53.8, "PBEsol": 49.1}}, "saddle": {"charge": 2, "net_spin_μB": 0, "structure_in_r²SCAN": {"point_group_within_0.04_Å": "1", "in_words": "One Se lies between the sites, with 1 Zn at 2.32 Å and 1 Zn at 2.49 Å. A site of Te, which in the perfect crystal has 4 neighbours at a mean 2.65 Å, is empty, with 2 Zn at 2.61 to 2.66 Å, 1 Zn at 3.04 Å and 1 Zn at 3.28 Å from its middle. A site of Te, which in the perfect crystal has 4 neighbours at a mean 2.65 Å, is empty, with 1 Zn at 2.75 Å, 1 Zn at 2.93 Å and 2 Zn at 3.27 to 3.30 Å from its middle. The host's other largest moves are Zn by 0.65 Å, Zn by 0.63 Å, Zn by 0.62 Å and Zn by 0.47 Å.", "nearest_atoms_Å": ["Se 0.03 -0.32 -0.37", "Zn -0.03 -0.07 1.94", "Zn 0.20 -2.63 -1.28", "Zn 2.74 -0.20 -1.40", "Zn -3.20 0.44 -1.61", "Zn -0.36 3.56 -1.72", "Zn -3.42 -3.27 2.10", "Zn 3.40 3.59 2.10"]}, "Bader_charges_and_volumes_in_r²SCAN": "Se -0.87 e and 40.3 Å³", "elastic_dipole_eV": {"r²SCAN": [4.9, 7.3, 11.9, -1.4, 0.6, -0.9], "HSE06": [5.3, 7.5, 11.8, -1.5, 0.5, -0.9], "PBEsol": [4.1, 7.3, 11.1, -1.2, 0.3, -0.6]}, "relaxation_volume_Å3": {"r²SCAN": 25.8, "HSE06": 27.7, "PBEsol": 23.9}, "relaxation_volume_with_the_Fermi_level_at_the_conduction_band_Å3": {"r²SCAN": 58.2, "HSE06": 62.8, "PBEsol": 54.0}}, "hop": {"largest_moves_between_its_ends": "Se by (3.2, 3.2, 0.0) Å and Zn by (0.9, 0.9, 0.0) Å", "barrier_eV": {"r²SCAN": 1.72, "HSE06": 1.64, "PBEsol": 1.63}, "migration_dipole_eV": {"r²SCAN": [-0.6, 1.8, 6.3, -1.4, 0.6, -0.9], "HSE06": [-0.2, 2.0, 6.3, -1.5, 0.5, -0.9], "PBEsol": [-1.9, 1.3, 5.2, -1.2, 0.3, -0.6]}, "migration_volume_Å3": {"r²SCAN": 8.0, "HSE06": 9.0, "PBEsol": 5.0}, "slopes_of_the_barrier": {"meV_per_%_of_biaxial_strain": {"(0 0 1)": {"r²SCAN": 58, "HSE06": 49, "PBEsol": 64}, "(0 1 0)": {"r²SCAN": -38, "HSE06": -39, "PBEsol": -19}, "(1 0 0)": {"r²SCAN": -88, "HSE06": -85, "PBEsol": -86}}, "meV_per_%_of_strain_under_uniaxial_stress": {"[1 1 0]": {"r²SCAN": 38, "HSE06": 34, "PBEsol": 38}, "[1 -1 0]": {"r²SCAN": 19, "HSE06": 15, "PBEsol": 25}, "[1 0 -1]": {"r²SCAN": -13, "HSE06": -15, "PBEsol": -6}, "[0 1 1]": {"r²SCAN": -29, "HSE06": -27, "PBEsol": -30}, "[0 1 -1]": {"r²SCAN": -58, "HSE06": -57, "PBEsol": -55}, "[1 0 1]": {"r²SCAN": -24, "HSE06": -24, "PBEsol": -12}}}, "classical_rates_with_an_assumed_prefactor_of_1e13_per_s": {"at_400_°C": {"log10_of_hops_per_s": {"r²SCAN": 0.1, "HSE06": 0.7, "PBEsol": 0.8}, "factor_at_1_GPa_of_pressure": {"r²SCAN": 0.42, "HSE06": 0.38, "PBEsol": 0.59}, "range_of_the_methods_in_decades": 0.7}}}, "agreement_of_the_methods": "Each of the defect's volumes and slopes has 3 methods. Of the 14 that aren't close to zero, they agree on every sign, and their range is a median 14% of the largest size.", "series_in_r²SCAN": {"hydrostatic_pressure": {"volume_change_%": [-1.5, 0.0, 1.5], "pressure_GPa": [0.77, 0.0, -0.72], "lowest_form": {"mean_distance_from_Se_to_its_4_nearest_Zn_Å": [2.486, 2.5, 2.514], "mean_distance_from_an_empty_site_of_Te_to_its_neighbours_Å": [3.275, 3.31, 3.344]}, "saddle": {"mean_distance_from_Se_to_its_2_nearest_Zn_Å": [2.411, 2.408, 2.404], "mean_distance_from_an_empty_site_of_Te_to_its_neighbours_Å": [2.94, 2.978, 3.016]}, "barrier_eV": [1.753, 1.72, 1.679]}, "biaxial_strain_on_(0 0 1)_unless_another_is_named": {"strain_%": [-2.0, -1.0, 0.0, 1.0, 2.0], "stress_GPa": [-1.47, -0.71, 0.0, 0.66, 1.27], "volume_change_per_unit_strain": 0.91, "lowest_form": {"plane": ["(0 1 0)", "(0 1 0)", null, "(0 0 1)", "(0 0 1)"], "mean_distance_from_Se_to_its_4_nearest_Zn_Å": [2.48, 2.49, 2.5, 2.506, 2.514], "mean_distance_from_an_empty_site_of_Te_to_its_neighbours_Å": [3.267, 3.288, 3.31, 3.332, 3.354]}, "saddle": {"plane": ["(0 0 1)", "(0 0 1)", null, "(1 0 0)", "(1 0 0)"], "mean_distance_from_Se_to_its_2_nearest_Zn_Å": [2.432, 2.418, 2.408, 2.425, 2.447], "mean_distance_from_an_empty_site_of_Te_to_its_neighbours_Å": [2.921, 2.947, 2.978, 2.99, 3.006]}, "barrier_eV": [1.597, 1.664, 1.72, 1.641, 1.558]}, "uniaxial_stress_along_[1 1 0]_unless_another_is_named": {"strain_%": [-1.0, 0.0, 1.0], "stress_GPa": [-0.69, 0.0, 0.66], "volume_change_per_unit_strain": 0.45, "lowest_form": {"direction": ["[0 1 1]", null, "[1 1 0]"], "mean_distance_from_Se_to_its_4_nearest_Zn_Å": [2.495, 2.5, 2.501], "mean_distance_from_an_empty_site_of_Te_to_its_neighbours_Å": [3.299, 3.31, 3.321]}, "saddle": {"direction": ["[1 1 0]", null, "[0 1 -1]"], "mean_distance_from_Se_to_its_2_nearest_Zn_Å": [2.411, 2.408, 2.412], "mean_distance_from_an_empty_site_of_Te_to_its_neighbours_Å": [2.963, 2.978, 2.986]}, "barrier_eV": [1.686, 1.72, 1.672]}}, "run_times": ["r²SCAN relaxation and search for lower states of the perfect supercell, in the DFT code (256 atoms): 494 s on 32 vCPUs (AMD EPYC).", "r²SCAN relaxation and search for lower states, in the DFT code (255 atoms): 751 s on 32 vCPUs (AMD EPYC 9755).", "r²SCAN relaxations and searches for lower states under strain of the perfect supercell, in the DFT code, 7 runs (256 atoms): 1,006 to 2,238 s each on 32 vCPUs (AMD EPYC 9755, Intel Xeon 6975P-C).", "r²SCAN relaxations and searches for lower states under strain, in the DFT code (255 atoms): 4,928 s on 32 vCPUs (Intel Xeon 6975P-C).", "r²SCAN saddle search and search for lower states, in the DFT code (255 atoms): 3,086 s on 32 vCPUs (Intel Xeon 6975P-C).", "r²SCAN saddle searches and searches for lower states under strain, in the DFT code (255 atoms): 6,702 s on 32 vCPUs (AMD EPYC 9755).", "HSE06 relaxation and search for lower states of the perfect supercell, in the DFT code (256 atoms): 110 s on one H100.", "HSE06 relaxation and search for lower states, in the DFT code (255 atoms): 135 s on one H100.", "HSE06 saddle search and search for lower states, in the DFT code (255 atoms): 164 s on one H100.", "PBEsol relaxation and search for lower states of the perfect supercell, in the DFT code (256 atoms): 418 s on 32 vCPUs (AMD EPYC 9755).", "PBEsol relaxation and search for lower states, in the DFT code (255 atoms): 532 s on 32 vCPUs (AMD EPYC 9755).", "PBEsol saddle search and search for lower states, in the DFT code (255 atoms): 605 s on 32 vCPUs (AMD EPYC 9755)."]}